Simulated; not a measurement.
{"formula": "Sr2GdOsO6", "space_group": "P2_1/c", "property": "relaxed structure and formation energy", "method": {"name": "r²SCAN", "program": "dft", "known_error": "On oxides and halides in our tests, it missed measured formation enthalpies by 0.07 eV per atom and volumes by 1% on average. Its competing phases and elements may have used any of our builds. Put on one zero, their energies agreed within 0.13 meV per atom in nine of ten, but about one magnetic run in fifty ended in another state."}, "notes": ["A learned potential took the relaxation's first steps, and DFT finished it. No distortion of lower symmetry was looked for, except any that an order of spins or orbitals brings, so the crystal may be unstable against one.", "The values with spin–orbit coupling rest on a further run, with no atom moved and the spins started along c. All the others leave it out.", "The hull is built from a list of measured and predicted phases of these elements, in the same method. Most of those were relaxed by a learned potential and then loosely by DFT, which in a few left the potential's cell as it was.", "In our tests the cohesive energies of 22 transition metals missed by 0.4 eV per atom on average, and a compound carries its elements' errors in proportion.", "A label such as O1 counts that element's sites, in the structure's order.", "Our list of phases has no other structure of this formula, so none was compared.", "Its gap is called direct or indirect in the zone of the magnetic cell, which is twice as large as the crystal's primitive cell and folds its bands.", "The magnetic orders were compared without spin–orbit coupling, which is strong on Os, and can change which is lowest.", "r²SCAN can choose the wrong magnetic order, or give one to a crystal that really has none."], "caution": "Some of these results are doubtful; see the notes after them.", "structure": {"cell": {"a": 5.806, "b": 5.879, "c": 10.048, "beta": 124.88}, "sites": [["Sr", "4e", 0.26, 0.0386, 0.7506], ["Gd", "2a", 0, 0, 0], ["Os", "2d", 0.5, 0, 0.5], ["O", "4e", 0.1893, 0.0226, 0.2687], ["O", "4e", 0.2709, 0.6952, 0.0408], ["O", "4e", 0.3523, 0.229, 0.0437]], "relaxed_in": "r²SCAN", "before_relaxation": {"source": "a calculated one from the Open Quantum Materials Database", "space_group": "P2_1/c", "cell": {"a": 5.794, "b": 5.86, "c": 10.021, "beta": 124.89}, "sites": [["Sr", "4e", 0.2606, 0.0404, 0.7508], ["Gd", "2a", 0, 0, 0], ["Os", "2d", 0.5, 0, 0.5], ["O", "4e", 0.1851, 0.0212, 0.267], ["O", "4e", 0.2706, 0.6959, 0.0428], ["O", "4e", 0.3524, 0.2258, 0.0443]]}}, "values": {"formation_energy_eV_per_atom": -2.704, "energy_above_hull_meV_per_atom": 0, "cohesive_energy_eV_per_atom": 5.98, "band_gap_eV": 0.95, "gap_is_direct": true, "least_direct_gap_eV": 0.95, "density_g_per_cm3": 7.3, "volume_Å3_per_atom": 14.07, "magnetic_order": "antiferromagnetic", "kind_of_order_is_decided_in_this_method": true, "net_moment_μB_per_formula_unit": 0.0, "formation_energy_with_spin_orbit_eV_per_atom": -2.705, "band_gap_with_spin_orbit_eV": 0.86, "dimensions_of_bonding": 3, "is_polar": false, "nearest_neighbours_Å": {"Os–O": 1.97, "Gd–O": 2.26, "Sr–O": 2.53}, "neighbours": {"Sr": "8 O at 2.53 to 2.93 Å [2 more O at 3.33 to 3.34 Å]", "Gd": "6 O (4 at 2.26 and 2 at 2.27 Å) [GdO₆ octahedron]", "Os": "6 O at 1.97 Å [OsO₆ octahedron]", "O1": "1 Os at 1.97 Å, 1 Gd at 2.26 Å and 2 Sr at 2.53 and 2.64 Å", "O2": "1 Os at 1.97 Å, 1 Gd at 2.26 Å and 3 Sr (1 at 2.55, 1 at 2.78 and 1 at 2.93 Å)", "O3": "1 Os at 1.97 Å, 1 Gd at 2.27 Å and 3 Sr (1 at 2.55, 1 at 2.78 and 1 at 2.90 Å)"}, "shortest_distances_of_other_pairs_Å": {"Sr–Os": 3.4, "Sr–Gd": 3.41}, "lowest_mixture_of_other_formulas": [{"formula": "Sr2OsO5", "space_group": "C2/m", "share_of_atoms": 0.4, "formation_energy_eV_per_atom": -2.281, "structure_is_from": "our own calculations"}, {"formula": "Sr3OsO6", "space_group": "P-1", "share_of_atoms": 0.333, "formation_energy_eV_per_atom": -2.449, "structure_is_by_analogy": true}, {"formula": "Gd2O3", "space_group": "Ia-3", "share_of_atoms": 0.25, "formation_energy_eV_per_atom": -3.722, "structure_is_from": "the Materials Project"}, {"formula": "Os", "share_of_atoms": 0.017}], "energy_above_that_mixture_meV_per_atom": -44}, "notes_on_the_results": {"notes": ["Through its 8 O, Sr shares faces with 1 Gd and 1 Os, edges with 4 Sr, 2 Gd and 2 Os, and corners with 6 Sr, 1 Gd and 1 Os. Through its 6 O, Gd shares faces with 2 Sr, edges with 4 Sr, and corners with 2 Sr and 6 Os. Through its 6 O, Os shares faces with 2 Sr, edges with 4 Sr, and corners with 2 Sr and 6 Gd.", "The formation energy is relative to fcc Sr (ferromagnetic in r²SCAN, unlike the real metal; the moments lower that metal by about 8 meV per Sr atom), ferromagnetic hcp Gd, hcp Os and O₂ molecules.", "The relaxed crystal is itself among the listed phases, one built by analogy with a form of Sr₂YOsO₆.", "Without a U, the gap in r²SCAN of a compound with moments on an open d shell can be several times too narrow."]}, "run_times": {"relaxation_and_ground_state": ["The learned potential PET-OMat, first guess at the structure, which DFT may not use (20 atoms): 10 s on 4 vCPUs (AMD EPYC).", "r²SCAN single point (20 atoms, 36 k-points, spin-polarised): 29 s on 4 vCPUs (Intel Xeon).", "r²SCAN single point, 25 runs (spin-polarised): from 11 s (20 atoms, 72 k-points, light settings) to 56 s (40 atoms, 80 k-points) on 16 vCPUs, summing to 12 min.", "r²SCAN relaxation (20 atoms, 72 k-points, spin-polarised, 5 steps): 33 s on 16 vCPUs (Intel Xeon).", "r²SCAN single point with band energies, 3 runs (40 atoms, spin-polarised): from 30 s (24 k-points, bands at 12 k-points) to 5.5 min (80 k-points, bands at 146 k-points) on 16 vCPUs, summing to 8.1 min.", "r²SCAN+SOC single point with band energies (40 atoms, 24 k-points, bands at 12 k-points): 2.4 min on 16 vCPUs (Intel Xeon).", "Together these used 6.1 vCPU-hours."]}}